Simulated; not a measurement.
{"formula": "LaMg2MnH8", "space_group": "P-3m1", "property": "spin–orbit splittings at the band edges", "method": {"name": "r²SCAN with spin–orbit coupling", "program": "dft", "known_error": "In our tests on 11 semiconductors with no atom heavier than tellurium, r²SCAN's split-off energies were typically 5% under the measured ones (in Carrier and Wei, arXiv:cond-mat/0403409), while its gaps are usually too narrow, and its spin splittings have had only one test against measurement (Sakano et al., arXiv:1205.3005)."}, "notes": ["The bands, and so the gap, were made self-consistent with spin–orbit coupling, with no atom moved.", "The crystal has an inversion, which with time reversal keeps every level twofold, so no band's spins are split.", "The remaining notes are on the crystal's structure and ground state.", "The gap in r²SCAN is typically 20 to 30% too narrow, by our tests."], "values": {"r²SCAN_gap_without_the_coupling_eV": 1.2, "r²SCAN_gap_with_the_coupling_eV": 1.15, "valence_top_at": "L", "conduction_bottom_at": "A", "valence_spin_splitting_meV": 0, "valence_spin_splitting_coefficient_α_eV_Å": 0, "conduction_spin_splitting_meV": 0, "conduction_spin_splitting_coefficient_α_eV_Å": 0}, "structure": {"cell": {"a": 4.542, "c": 6.182}, "sites": [["La", "1a", 0, 0, 0], ["Mg", "2d", "1/3", "2/3", 0.3893], ["Mn", "1b", 0, 0, 0.5], ["H", "2d", "1/3", "2/3", 0.0646], ["H", "6i", 0.1642, 0.8358, 0.6572]], "relaxed_in": "r²SCAN", "starting_structure": "a calculated one from the Alexandria database"}, "ground_state": {"method": "r²SCAN", "program": "dft", "energy_above_hull_meV_per_atom": 0, "magnetic_order": "none"}, "notes_on_the_results": {"notes": ["Without the coupling, neither edge is a threefold level that lies clear of the other bands, so no split-off energy is given."]}, "run_times": {"this_property": ["r²SCAN+SOC single point with band energies (12 atoms, 100 k-points, with a search for the band edges over many further k-points): 6 s on 16 vCPUs (AMD EPYC)."]}}